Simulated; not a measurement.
{"material": "Mo(110) on KCl(110) (rock salt structure)", "family": "metal films on oxides and halides", "design": {"metal": "Mo(110)", "substrate": "KCl(110)"}, "interface": "Mo(110) on KCl(110) (rock salt structure)", "metal_structure": "bcc", "model": "A clean film on a clean face, at 0 K. It is strained to a common cell with at least six of its atoms to a layer, and never to a smaller one or a multiple of that, even where the two lattices match, so it usually meets the face at many different sites. The work of adhesion is the work to part them, or twice the metal's surface energy if that is less. The contact angle follows from it by the Young–Dupré equation.", "method": "r²SCAN+rVV10 with PAW at 450 eV, in the DFT code. The learned potential PET-MAD searched for the face's reconstruction and the film's placing, and DFT relaxed the lowest that it found, with the ceramic's lower half held and the film's outer layers rigid. There is no dipole correction. Each material's crystal and surface energy, and an insulator's band edges, were calculated once beforehand, and aren't among this design's timed runs.", "check_against_measurements": {"summary": "The work of adhesion was compared with published wetting, mostly read at second hand (Harding 1970, Ogino 1973, Li 1992, Gladkikh 2015, and others). Nearly all is of liquid drops, whose works were divided by 0.78, the median ratio of the liquids' measured tensions to the calculated surface energies. On 46 pairs, changes were 0.73 J/m² off, against 0.84 for predicting none, but changes of substrate alone were no better than predicting none, and Fe, Co and Ni on silica came out about 1 J/m² too low. So the least change is supported only for a change of metal. A single contact angle, fitted to all pairs, does better, at 0.60. Pairs that reacted in the laboratory were left out, though some are allowed here, such as Ti on MgO. The angle was not scored, and the height and the barrier are unchecked. Three pairs that were found later, on Y₂O₃ and BaTiO₃, were missed by 0.4 to 0.6 J/m², and leave those figures nearly as they are. Only 16 of the listed crystals were compared, so the rest are unchecked, as are films of Sb, Bi and compounds.", "properties": {"work of adhesion": {"bar": "missed, with an error in a change of 0.73 J/m² where at most 0.45 was allowed, and 73% of signs right where 80% were needed", "least_change_taken_as_resolved": "0.8 J/m²"}}, "failed": {"a work of adhesion's change between two substrates": "an error in a change of 0.68 J/m², against a bar of 0.45 and 0.60 for predicting no change"}}, "work_of_adhesion_J_per_m2": 0.59, "work_to_part_J_per_m2": 0.59, "work_to_part_before_sides_relax_J_per_m2": 0.72, "work_to_part_by_PET_MAD_J_per_m2": 0.27, "given_back_as_sides_relax_J_per_m2": {"film": 0.08, "ceramic": 0.06}, "contact_angle_degrees": 146, "metal_surface_energy_J_per_m2": 3.37, "ceramic_surface_energy_mean_of_both_faces_J_per_m2": 0.36, "first_layer_above_highest_ceramic_atom_angstrom": 2.5, "first_layer_to_nearest_ceramic_atom": {"Mo–K": {"least_angstrom": 3.24, "mean_angstrom": 3.81, "film_atoms": 12, "film_atoms_near_the_least": 4, "near_means_within_angstrom": 0.35}, "Mo–Cl": {"least_angstrom": 2.69, "mean_angstrom": 3.46, "film_atoms": 12, "film_atoms_near_the_least": 4, "near_means_within_angstrom": 0.35}}, "in_the_top_angstrom_of_a_cell_of_the_bare_face": "1 Cl and 1 K", "area_angstrom2": 82.5, "film_principal_strains": [-0.0082, -0.0082], "angle_as_laid_between_film_shortest_in_plane_bond_and_face_shortest_repeat_degrees": 35.3, "k_mesh": [3, 3, 1], "electron_barrier_with_HSE06_edges_eV": 1.97, "ceramic_HSE06_gap_on_its_mesh_eV": 6.6, "barrier_range_over_the_middle_atoms_eV": 0.79, "barrier_definition": "The bulk's HSE06 conduction edge, lined up on the electrostatic potential at the slab's middle atoms, less the slab's r²SCAN+rVV10 Fermi level. The range is the span of those atoms' line-ups. That span is between single sites of a thin, relaxed slab, and isn't the mean's error. In 173 test designs the innermost atoms alone moved the mean by at most about 0.25 eV.", "bulk_HSE06_and_r2SCAN_edges_seconds_on_16_CPUs": 6, "structure_relaxed_by_PET_MAD": {"cell_angstrom": [[4.409, 6.235, 0.0], [-8.818, 6.235, 0.0], [0.0, 0.0, 27.223]], "elements": ["K", "K", "K", "Cl", "Cl", "Cl", "K", "K", "K", "Cl", "Cl", "Cl", "K", "K", "K", "Cl", "Cl", "Cl", "K", "K", "K", "Cl", "Cl", "Cl", "Mo", "Mo", "Mo", "Mo", "Mo", "Mo", "Mo", "Mo", "Mo", "Mo", "Mo", "Mo", "Mo", "Mo", "Mo", "Mo", "Mo", "Mo", "Mo", "Mo", "Mo", "Mo", "Mo", "Mo", "Mo", "Mo", "Mo", "Mo", "Mo", "Mo", "Mo", "Mo", "Mo", "Mo", "Mo", "Mo", "Mo", "Mo", "Mo", "Mo", "Mo", "Mo", "Mo", "Mo", "Mo", "Mo", "Mo", "Mo"], "positions_angstrom": [[-2.206, 9.35, 5.544], [-6.615, 9.35, 5.544], [-2.206, 3.114, 5.544], [-2.202, 6.231, 5.5], [-6.611, 6.231, 5.5], [2.207, 6.231, 5.5], [-4.409, 6.235, 7.645], [0.0, 0.0, 7.645], [0.0, 6.235, 7.645], [-4.409, 9.353, 7.645], [-0.0, 3.118, 7.645], [-4.409, 3.118, 7.645], [-2.174, 9.388, 9.994], [2.217, 3.166, 9.934], [-2.176, 3.15, 9.931], [-2.21, 6.264, 9.889], [-6.633, 6.285, 9.846], [2.196, 6.272, 9.879], [-4.479, 6.342, 11.974], [-8.792, 6.258, 11.972], [-0.012, 6.359, 12.006], [-4.48, 9.46, 12.198], [0.13, 3.178, 12.664], [0.182, 9.423, 12.234], [3.462, 10.192, 14.982], [2.676, 7.568, 15.121], [6.414, 11.189, 15.125], [1.303, 11.692, 15.13], [0.503, 9.122, 14.898], [4.172, 12.776, 15.165], [-1.021, 13.315, 15.136], [-1.707, 10.676, 15.108], [1.982, 14.307, 15.104], [5.631, 8.553, 14.973], [-3.883, 12.231, 15.151], [-0.233, 15.85, 14.881], [4.906, 10.653, 17.215], [4.187, 8.105, 17.217], [3.445, 5.447, 17.22], [2.712, 12.218, 17.249], [1.969, 9.641, 17.225], [1.241, 7.076, 17.233], [0.504, 13.825, 17.221], [-0.229, 11.172, 17.217], [-0.95, 8.608, 17.24], [-1.697, 15.354, 17.225], [-2.438, 12.775, 17.252], [-3.184, 10.152, 17.233], [3.442, 10.16, 19.5], [2.707, 7.562, 19.5], [6.381, 11.199, 19.5], [1.237, 11.719, 19.5], [0.502, 9.121, 19.5], [4.177, 12.758, 19.5], [-0.967, 13.278, 19.5], [-1.702, 10.68, 19.5], [1.972, 14.317, 19.5], [5.646, 8.601, 19.5], [-3.906, 12.238, 19.5], [-0.232, 15.876, 19.5], [4.911, 10.68, 21.723], [4.177, 8.082, 21.723], [3.442, 5.484, 21.723], [2.707, 12.238, 21.723], [1.972, 9.64, 21.723], [1.237, 7.042, 21.723], [0.502, 13.797, 21.723], [-0.232, 11.199, 21.723], [-0.967, 8.601, 21.723], [-1.702, 15.356, 21.723], [-2.437, 12.758, 21.723], [-3.172, 10.16, 21.723]]}, "structure_relaxed_by_DFT": {"cell_angstrom": [[4.409, 6.235, 0.0], [-8.818, 6.235, 0.0], [0.0, 0.0, 27.223]], "elements": ["K", "K", "K", "Cl", "Cl", "Cl", "K", "K", "K", "Cl", "Cl", "Cl", "K", "K", "K", "Cl", "Cl", "Cl", "K", "K", "K", "Cl", "Cl", "Cl", "Mo", "Mo", "Mo", "Mo", "Mo", "Mo", "Mo", "Mo", "Mo", "Mo", "Mo", "Mo", "Mo", "Mo", "Mo", "Mo", "Mo", "Mo", "Mo", "Mo", "Mo", "Mo", "Mo", "Mo", "Mo", "Mo", "Mo", "Mo", "Mo", "Mo", "Mo", "Mo", "Mo", "Mo", "Mo", "Mo", "Mo", "Mo", "Mo", "Mo", "Mo", "Mo", "Mo", "Mo", "Mo", "Mo", "Mo", "Mo"], "positions_angstrom": [[-2.206, 9.35, 5.544], [-6.615, 9.35, 5.544], [-2.206, 3.114, 5.544], [-2.202, 6.231, 5.5], [-6.611, 6.231, 5.5], [2.207, 6.231, 5.5], [-4.409, 6.235, 7.645], [0.0, 0.0, 7.645], [0.0, 6.235, 7.645], [-4.409, 9.353, 7.645], [0.0, 3.118, 7.645], [-4.409, 3.118, 7.645], [-2.182, 9.367, 9.994], [2.208, 3.132, 9.962], [-2.164, 3.131, 9.957], [-2.19, 6.24, 9.841], [-6.62, 6.258, 9.837], [2.209, 6.25, 9.836], [-4.409, 6.262, 11.913], [-8.818, 6.232, 11.916], [0.013, 6.285, 11.918], [-4.46, 9.39, 12.222], [0.076, 3.138, 12.554], [0.149, 9.373, 12.238], [3.445, 10.185, 14.979], [2.671, 7.555, 15.107], [6.387, 11.198, 15.103], [1.254, 11.706, 15.112], [0.476, 9.117, 14.894], [4.157, 12.759, 15.137], [-1.013, 13.277, 15.122], [-1.718, 10.688, 15.081], [1.959, 14.307, 15.092], [5.611, 8.574, 14.984], [-3.913, 12.221, 15.129], [-0.242, 15.887, 14.892], [4.896, 10.662, 17.215], [4.179, 8.098, 17.211], [3.432, 5.457, 17.225], [2.699, 12.219, 17.235], [1.96, 9.639, 17.218], [1.234, 7.07, 17.223], [0.501, 13.823, 17.214], [-0.244, 11.173, 17.217], [-0.968, 8.608, 17.222], [-1.703, 15.359, 17.216], [-2.441, 12.776, 17.235], [-3.186, 10.155, 17.224], [3.435, 10.16, 19.468], [2.7, 7.562, 19.468], [6.374, 11.199, 19.468], [1.231, 11.719, 19.468], [0.496, 9.121, 19.468], [4.17, 12.758, 19.468], [-0.974, 13.278, 19.468], [-1.709, 10.68, 19.468], [1.965, 14.317, 19.468], [5.64, 8.601, 19.468], [-3.913, 12.238, 19.468], [-0.239, 15.876, 19.468], [4.905, 10.68, 21.691], [4.17, 8.082, 21.691], [3.435, 5.484, 21.691], [2.7, 12.238, 21.691], [1.966, 9.64, 21.691], [1.231, 7.042, 21.691], [0.496, 13.797, 21.691], [-0.239, 11.199, 21.691], [-0.974, 8.601, 21.691], [-1.709, 15.356, 21.691], [-2.444, 12.758, 21.691], [-3.178, 10.16, 21.691]]}, "notes_on_the_results": {"warnings": ["The ceramic's top, from which the height is taken, is at its highest Cl, and 0.44 Å above the bare face's. Of the atoms in its outer 1 Å, 3 of 3 Cl have risen by 0.16 to 0.44 Å. The rest have kept their heights within 0.1 Å."]}, "run_times": ["search of a film's placings with PET-MAD (72 atoms): 57 s on 16 vCPUs (Intel Xeon).", "r²SCAN+rVV10 relaxation of a slab, 5 runs (24 to 72 atoms): 32 to 139 s each on 16 vCPUs (AMD EPYC, Intel Xeon).", "r²SCAN+rVV10 levels of a slab (72 atoms): 35 s on 16 vCPUs (AMD EPYC)."]}